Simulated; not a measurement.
{"formula": "CaB2O(OH)6·2H2O", "space_group": "P-1", "property": "vacancy", "of": {"defect": "B vacancy", "site": ["B", "2i", 0.1244, 0.8219, 0.8435], "charge": 0}, "method": {"name": "r²SCAN+rVV10 supercell, relaxed in a fixed cell", "program": "dft", "known_error": "In 25 pure metals the vacancy's energy was 0.3 eV from the measured one on average and up to 1.1 eV off, and five vacancies other than O's in compounds with a gap were 0.2 to 1.1 eV too low; no alloy or metallic compound was checked, and of magnetic compounds only two oxides, whose O vacancies were 0.3 and 0.9 eV too high."}, "notes": ["It is in a supercell of 132 atoms that repeats every 8.9 Å.", "In the compound the chemical potential of B is at most its element's, and wherever it is lower, the vacancy costs less by as much.", "Only the neutral defect was calculated, though in a crystal with a gap a charged one may cost less.", "An element's sites are numbered in the order in which the structure lists them.", "The remaining notes are on the crystal's structure and ground state.", "The gap in r²SCAN+rVV10 is typically 20 to 30% too narrow, by our tests."], "caution": "Some of these results are doubtful; see the notes after them.", "structure": {"cell": {"a": 6.451, "b": 7.709, "c": 8, "alpha": 68.81, "beta": 68.27, "gamma": 74.08}, "sites": [["Ca", "2i", 0.0952, 0.501, 0.2366], ["H", "2i", 0.0873, 0.1766, 0.6062], ["H", "2i", 0.1525, 0.7513, 0.4205], ["H", "2i", 0.2106, 0.1952, 0.0451], ["H", "2i", 0.1781, 0.8999, 0.0422], ["H", "2i", 0.2625, 0.9954, 0.2731], ["H", "2i", 0.3063, 0.934, 0.4763], ["H", "2i", 0.3805, 0.982, 0.6937], ["H", "2i", 0.4078, 0.2663, 0.7043], ["H", "2i", 0.3975, 0.4197, 0.4464], ["H", "2i", 0.5083, 0.3243, 0.9939], ["B", "2i", 0.1244, 0.8219, 0.8435], ["B", "2i", 0.3499, 0.4991, 0.7926], ["O", "2i", 0.0138, 0.7068, 0.4422], ["O", "2i", 0.1186, 0.0944, 0.1175], ["O", "2i", 0.1522, 0.6461, 0.8058], ["O", "2i", 0.2061, 0.784, 0.006], ["O", "2i", 0.2412, 0.9692, 0.6814], ["O", "2i", 0.3016, 0.3845, 0.6995], ["O", "2i", 0.3557, 0.3832, 0.9857], ["O", "2i", 0.3619, 0.9123, 0.3503], ["O", "2i", 0.4319, 0.4363, 0.3124]], "relaxed_in": "r²SCAN+rVV10", "starting_structure": "a measured one from the Crystallography Open Database"}, "values": {"formation_energy_with_its_atom_put_in_its_element_eV": 8.41, "the_same_with_no_atom_moved_eV": 12.31, "element_as": "α-rhombohedral B (space group R-3m)", "change_of_net_moment_muB": 1.0}, "ground_state": {"method": "r²SCAN+rVV10", "program": "dft", "energy_above_hull_meV_per_atom": 0, "magnetic_order": "none"}, "notes_on_the_results": {"notes": ["Of the sites that DFT relaxed, the cheapest is B1.", "Relaxing moves the nearest atoms: 4 O by between 0.26 Å inwards and 0.37 Å outwards. That counts only the distance from the site, and the whole move is up to 0.94 Å. The distances that shorten by 0.4 Å or more, to under 3.6 Å, are 2 H–O from 2.42 to 0.98 Å, 1 O–O from 2.35 to 1.33 Å, 1 Ca–O from 3.12 to 2.52 Å, 1 Ca–H from 3.38 to 2.91 Å, 1 Ca–H from 4.71 to 3.09 Å, 1 B–H from 3.79 to 2.19 Å and 27 more, which may include new bonds. Further out, 2 H move by 1.4 to 2.0 Å.", "The crystal's gap in r²SCAN+rVV10 is 5.89 eV, and the vacancy leaves 1.0 electrons in it, about 0.5 eV above the valence band, and 1.0 electrons in it, about 0.9 eV above the valence band, and 1.0 empty states in it, about 2.1 eV above the valence band. Further filled levels lie up to about 0.1 eV above the valence band.", "Many real oxides, nitrides and halides trap a hole on one or two anions beside a cation's vacancy, and a functional without exact exchange tends to spread it. So such a vacancy's empty levels may lie much deeper in the gap, and nothing here shows that it is a shallow acceptor.", "A learned potential (PET-OMat) gave DFT its first guesses, and looked for other minima only at other sites. 16 further starting structures for DFT had a new bond between two of the vacancy's anions, or one anion moved into the empty site. One of the first kind gave the lowest form. Also relaxed: B1 from the undistorted crystal, 0.64 eV higher (its largest move is H's 2.39 Å and its shortest new contact is H–O at 0.98 Å); B2 from a starting structure with bonded anions, 0.73 eV higher (its largest move is H's 2.36 Å, its shortest new contact is H–O at 1.02 Å and its highest filled level lies about 0.6 eV above the valence band); B1 from its first guess, 0.74 eV higher (its largest move is H's 2.40 Å and its shortest new contact is H–O at 0.98 Å); B2 from a starting structure with an anion in the empty site, 0.76 eV higher; B1 from a starting structure with an anion in the empty site, 0.81 eV higher; B2 from its first guess, 0.84 eV higher; B2 from a pushed guess, 0.87 eV higher; B2 from a starting structure with bonded anions, 1.04 eV higher; B2 from the undistorted crystal, 1.08 eV higher; B2 from a starting structure with bonded anions, 1.14 eV higher; B1 from a starting structure with bonded anions, 2.06 eV higher; B1 from a starting structure with bonded anions, 2.17 eV higher; and 1 more."]}, "run_times": {"this_property": ["The learned potential PET-OMat, relaxations of a supercell with a vacancy (131 atoms, 2 defect positions): 8.2 min on 16 vCPUs (AMD EPYC).", "r²SCAN+rVV10 relaxation in a fixed cell, 43 runs (8 k-points): from 30 s (132 atoms, 6 steps) to 4.6 min (131 atoms, spin-polarised, 20 steps) on 16 vCPUs (AMD EPYC), summing to 67 min.", "r²SCAN+rVV10 single point, 48 runs: from 6 s (44 atoms, 24 k-points) to 82 s (131 atoms, 18 k-points, spin-polarised) on 16 vCPUs (AMD EPYC), summing to 31 min.", "Together these used 28 vCPU-hours.", "Its runs, timed or not, include those on the perfect crystal, but not any shared ones behind its element's energy."]}}